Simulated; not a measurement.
{"formula": "TaRuZn", "space_group": "Cmcm", "property": "Mössbauer parameters", "of": {"nucleus": "99Ru"}, "method": {"name": "r²SCAN", "program": "dft", "known_error": "In our tests its isomer shifts missed 11 measured ones by 0.06 mm/s on average, of a range of 1.9."}, "notes": ["The parameters are for atoms at rest. Velocities are for the γ ray of 89.4 keV. The coupling is eQVzz, for the excited level's tabulated quadrupole moment Q of +231 mb (Stone, IAEA, INDC(NDS)-0833, 2021).", "The isomer shift is against Ru metal, from the density at the nucleus by a straight line that is fitted to the measured shifts of 11 sites. Four of those are complex ions, which we calculated in salts of our own choice. We haven't compared this nucleus's calculated couplings with measured ones.", "Spin–orbit coupling is left out, which can move the gradients at and beside Ta. In our tests it moved some heavy elements' by next to nothing, and Bi's in Bi₂Se₃ by over half."], "values": {"sites": {"Ru": {"isomer_shift_mm_per_s": 0.08, "quadrupole_coupling_mm_per_s": 0.11, "Vzz_1e21_V_per_m2": 1.41, "asymmetry": 0.1, "Vzz_axis": "along a"}}}, "structure": {"cell": {"a": 4.186, "b": 8.831, "c": 5.016}, "sites": [["Ta", "4c", 0, 0.2821, 0.25], ["Ru", "4c", 0, 0.6045, 0.25], ["Zn", "4a", 0, 0, 0]], "relaxed_in": "r²SCAN", "starting_structure": "a calculated one from the Alexandria database"}, "ground_state": {"method": "r²SCAN", "program": "dft", "energy_above_hull_meV_per_atom": 78, "magnetic_order": "none"}, "notes_on_the_results": {"notes": ["By Löwdin's projections, Ru's d orbitals hold 7.54 electrons, and dxy + dx²−y² − (dxz + dyz)/2 − dz² is +0.01, with z along the axis of Vzz. These counts move charge from anions to cations, so they compare only between sites with like neighbours, and to about 0.03 electron. A positive imbalance makes Vzz more positive, but uneven p orbitals, which aren't counted, often outweigh it."]}, "run_times": {"this_property": ["r²SCAN single point with electric field gradients, 2 runs (6 atoms): 11 s (2,160 k-points) and 22 s (4,320 k-points) on 16 vCPUs (AMD EPYC).", "r²SCAN single point (6 atoms, 960 k-points): 28 s on 4 vCPUs (AMD EPYC).", "Together these used 11 vCPU-minutes."]}}